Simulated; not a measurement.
{"formula": "SrCa2Ga", "space_group": "Pnma", "property": "plasma frequency and Fermi velocity", "method": {"name": "r²SCAN", "program": "The DFT code and BoltzTraP2 26.3.1", "known_error": "In our tests on 28 metals, its plasma frequencies missed the measured ones by 13% in the median and were mostly too high, most of all in the magnets Fe and FeSn, at 1.7 and 2.6 times the measured."}, "notes": ["BoltzTraP2 interpolated the bands from 1176 irreducible k-points. The sums over the Fermi surface are at 300 K, without spin–orbit coupling. The plasma frequency is Drude's, unscreened. All electrons are taken to have one mean free path λ, which isn't calculated. Correlations that make electrons heavier are left out.", "These are the figures of the magnetic order that is given, and can change much with that order."], "caution": "The crystal's structure or ground state is in some doubt; see the notes after the results.", "values": {"plasma_frequency_eV": 1.28, "rms_fermi_velocity_1e5_m_per_s": 2.24, "resistivity_times_mean_free_path_1e-16_ohm_m2": 75.0, "lowest_plasma_frequency_eV": 1.14, "highest_plasma_frequency_eV": 1.37, "resistivity_times_mean_free_path_along_best_axis_1e-16_ohm_m2": 69.0, "resistivity_times_mean_free_path_along_worst_axis_1e-16_ohm_m2": 82.3, "spin_polarisation_of_current_percent": 61}, "structure": {"cell": {"a": 9.002, "b": 9.539, "c": 6.677}, "sites": [["Sr", "4c", 0.033, 0.25, 0.1023], ["Ca", "8d", 0.1683, 0.0599, 0.6293], ["Ga", "4c", 0.3768, 0.25, 0.922]], "relaxed_in": "r²SCAN", "starting_structure": "a calculated one from the Alexandria database"}, "ground_state": {"method": "r²SCAN", "program": "dft", "energy_above_hull_meV_per_atom": 30, "magnetic_order": "ferromagnetic", "kind_of_order_is_decided_in_this_method": false}, "notes_on_the_results": {"notes": ["The plasma frequency is 1.37 eV along c, 1.31 along b and 1.14 along a, with a root mean square of 1.28.", "The resistivity times λ is 69.0 × 10⁻¹⁶ Ω m² along c, 74.9 along b and 82.3 along a, with a harmonic mean of 75.0.", "The mean plasma frequency is 1.14 eV for the majority spin and 0.57 eV for the minority spin, which add in squares. In these sums the two spins have 0.42 and 0.02 states per eV and atom, with root-mean-square velocities of 2.07 and 4.32 × 10⁵ m/s. With one relaxation time, the current's spin polarisation is 61%, in favour of the majority spin.", "The remaining notes are on the crystal's structure and ground state.", "DFT often gives a metal weak moments that the real one lacks, so this one's may not be real."]}, "run_times": {"this_property": ["r²SCAN single point with band energies, 10 runs (16 atoms, 160 k-points, spin-polarised): from 58 s (bands at 176 k-points) to 3.6 min (bands at 462 k-points) on 16 vCPUs, summing to 21 min.", "BoltzTraP2, band interpolation and Boltzmann transport, 5 runs (16 atoms): from 2 s (22 bands, 72 irreducible k-points) to 11 s (22 bands, 1,176 irreducible k-points) on 4 vCPUs (AMD EPYC), summing to 25 s.", "Together these used 5.7 vCPU-hours."]}}